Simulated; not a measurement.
{"title": "A matched pair for the selective deposition of HfO₂: Hf(NMe₂)₄, with CF₃COOH as the inhibitor, on Ru(0001) and on HfO₂", "precursor": "Hf(NMe₂)₄ [tetrakis(dimethylamido)hafnium]", "inhibitor": "CF₃COOH [trifluoroacetic acid]", "co-reactant": "H₂O [water]", "series": ["Selective deposition: Hf(NMe₂)₄ [tetrakis(dimethylamido)hafnium], after each inhibitor, on two surfaces. The first is bare Ru(0001), and the second is amorphous HfO₂ with 6.7 OH per nm²"], "method": "Plane-wave PAW DFT, on periodic slabs. Learned potentials quenched any glass and proposed the poses and paths, and r²SCAN+rVV10 refined the lowest, so it gives the structures, bond lengths and charges. The other functionals' energies are single points on those structures, with hybrids only where the slab has a gap. A lower pose or path may exist, and only a few sorts of first reaction were searched. On a layer those were up to three sorts at what is left of the surface, and one attack on the inhibitor.", "known_errors": "Such calculations failed our test of whether they predict a measured selectivity. A kinetic rule, which we fixed beforehand, turned their energies into a call of growth on one surface, on the other, or with no selectivity. It was right for 22 of 50 published cases (44%), where always saying “no selectivity” is right for 25. Of the 25 selective cases it got 6 and had 3 backwards, and it called 9 of the other 25 selective. Where all the functionals agreed it was right for 19 of 38. On 24 further cases it got 11, as does that same guess. This tests the slabs, the energies and that rule together, and says nothing of any one energy's accuracy. The simpler comparisons of rates that are given here weren't tested themselves, and neither they nor the methods' agreement should be read as a forecast of whether or where a film grows. Each surface is one small, ideal patch, which is taken to stay as it is. A rate is that of the most reactive site that was found, however scarce, so a face with few such sites can seem as reactive as one with many. Steps, grain boundaries, dirt, later reactions, the precursor's decomposition in the gas and the growth of nuclei are left out, so a ratio of first steps' rates isn't a film's selectivity. This method's transition states missed our check against measurements: r²SCAN+rVV10 put 18 of 19, mostly of small molecules on silicon and metals, lower against the gas than experiments do, and was off by 0.38 eV on average (76% of their mean size, or 3.7 decades in a rate at 250 °C), and rev-vdW-DF2 by 0.30 eV (59%). A second check judged r²SCAN+rVV10's mean errors by pass marks that we fixed beforehand. Its measurements are mostly of small molecules, and its desorptions mostly of weakly bound ones, near 200 K. The 55 free-energy barriers to desorption from metals were 22% off, mostly too high, which passes, but is no better than guessing one value for all (rev-vdW-DF2 was 30% off, mostly too low, and misses). Without Au and Ag r²SCAN+rVV10's error is 32%, which would miss. The 31 on bare oxides and graphite were 18% off, which passes (rev-vdW-DF2 was 29% off, and misses). The 20 prefactors of desorption were 1.5 decades off, mostly too high, which only just passes, but is no better than guessing one value for all. The 16 free-energy barriers to a first reaction on metals were 26% off, mostly too low, which misses (rev-vdW-DF2 was 26% off, mostly too low, and misses). The 14 free-energy barriers to a layer's decomposition on metals were 51% off, mostly too high, which misses, and is no better than guessing one value for all (rev-vdW-DF2 was 50% off, and misses). The worst was four times too high, in a perfect layer that left its fragments no free site, and 3 more layers gave no value. The 10 chances that a precursor reacts at a collision were 4.2 decades off, too high in 8, which misses, and is no better than guessing one value for all (rev-vdW-DF2 was 4.0 decades off, too high in 8, and misses). About half of those references are our estimates from the dose that saturates a face, whereas the calculation is for its best site. The 12 chances that H₂ or CH₄ reacts at a collision with a metal were 1.6 decades off, too high in 12, which passes (rev-vdW-DF2 was 1.0 decades off, too high in 10, and passes). The 43 full layers' densities were 27% off, which misses. On metals the outcome was right for 42 of 43 molecules that react on heating, and 18 of 27 that leave whole, which misses. Another 5 of its slowest cases hadn't ended. No rate was checked for a precursor of Mo, Ru or Hf, on a native oxide, or for any precursor on a layer.", "definitions": "Energies are electronic ones, in eV, with no zero-point term. A binding energy, a top and a reaction energy count from the surface and the molecule apart, and are negative where they lie lower. A reaction's top is its highest saddle, or what stands in for one, and its products may lie higher still. Its barrier is that top above the whole molecule's bound state, as it's given. No barrier was searched between that state and the gas or a path's start, so the desorption barrier is taken as the binding's size. A reaction's values are those of the site where its path was followed, and its product may lie lower at another. A table of the fastest reaction's rates takes each method's own fastest at each temperature. But on a layer each reaction's way in from the gas was followed too, and gives the top where it's the harder step. A layer's loss counts from the intact layer, with any co-reactant apart. It's that of one of the better-held molecules, so a weaker one may go sooner, and the last ones later. A method that has no value for it is given r²SCAN+rVV10's in the fates. Those and the uptakes are a freshly dosed layer's, before any co-reactant. A star marks what is bound to the surface, and ·H a molecule or ligand that has taken up a hydrogen.", "rates": {"about": "Rates are by transition-state theory, from each named method's energies on r²SCAN+rVV10's structures, with a value for each temperature. The spread is the range of the methods' logarithms. rev-vdW-DF2 and optB88-vdW are close kin, so their agreement shows little. Gases are ideal, with their translation, rigid rotation, symmetry number and spin. Calculated vibrations are r²SCAN+rVV10's harmonic ones, of the whole molecule and of the surface's light atoms that it engages. A small imaginary one counts as real, and any under 50 cm⁻¹ is raised to that. Estimated vibrations come from a rule of ours, which turns a gas's rigid motions into soft vibrations and is fitted to calculated ones, so their prefactors are only typical ones. On 919 calculated states, most of them outside that fit, it misses the free energy's thermal part by 12% on average (about 13-fold in a rate at 280 °C), and by far more with bulky ligands, so it's shifted to match a like calculated state where there is one. For a bulky precursor that is bonded or reacting on an insulator's layer, that shift instead comes from fits of ours to how tightly its structure is held, made on about 4,000 calculated states. With each face left out in turn, they miss those states' thermal part by 5% on average (about threefold in a rate at 250 °C). They're less sure in the most crowded states, and at a top that is no saddle. On a conductor's layer the same fits are used, and are less sure, since they were made on insulators. They're corrected there by half of their mean miss on the clean face, for that precursor or else for others. Every site is taken to cover 0.2 nm², to match the calculated one, to ignore its neighbours and to trap each molecule that strikes it while it's empty. Desorption follows from that by detailed balance. “At once” marks a constant over kT/h, about 10¹³ s⁻¹, where this theory fails and no spread is given. A reaction's rate is how fast an unreacted site is converted for good, if that were its only reaction. A product can fall back until its by-product leaves, or until a further step uses it up, which is assumed to take a second. Only the time that a site spends unreacted is counted, so a rate can exceed that step's. A reaction with no barrier, whose product lies below the bound molecule, is taken straight from the gas, with no wait as that molecule, so its rate is an upper limit. A layer's group that leaves as a molecule counts as lost only once it's in the gas. An H atom that splits off an arriving molecule on a metal is assumed not to return. The rate includes the wait for a molecule, so it can't exceed the collisions, and methods that all reach that limit may still differ on the barrier. Tunnelling, other conformers and a weakly bound molecule's free gliding are left out, so the spread isn't the whole error. These are single steps on an ideal face, and not rates of growth.", "celsius": [150, 250, 350], "pressures_Pa": {"precursor": 10, "inhibitor": 100, "co-reactant": 100}}, "surfaces": {"Ru(0001)": {"is": "bare Ru(0001)", "work_function_eV": {"r²SCAN+rVV10": 5.15}}, "HfO₂": {"is": "amorphous HfO₂ with 6.7 OH per nm²", "note": "This is one patch of 1.2 nm² of one glass, whose sites differ from each other and from other patches'.", "slab's_band_edges_from_the_vacuum_eV": {"r²SCAN+rVV10": {"highest_filled": -5.69, "lowest_empty": -1.4}, "HSE06-D3(BJ)": {"highest_filled": -6.39, "lowest_empty": -1.07}}}}, "precursor_on_the_clean_surfaces": {"Ru(0001)": {"cell": "1.01 nm², 64 atoms before the gas, 3×3 k-points and 510 eV", "doubts": ["Some of these results are doubtful; see the notes after them."], "whole_molecule": {"held_by": "3 bonds between its Hf and the face's Ru and 3 bonds between its N and the face's Ru", "shortest_distances_Å": {"its Hf to the face's Ru": 2.85, "its N to the face's Ru": 2.22}, "its_most_stretched_bond": "Hf–N, by 5%", "bader_charge_of_the_bound_molecule_e": 0.01, "binding_energy_eV": {"r²SCAN+rVV10": -4.0, "rev-vdW-DF2": -3.24, "optB88-vdW": -3.21, "spread": "0.79 eV (20%)"}, "vibrations": "calculated", "desorption": {"log10_rate_constant_per_second": {"r²SCAN+rVV10": [-23.9, -14.8, -8.6], "rev-vdW-DF2": [-14.8, -7.4, -2.5], "optB88-vdW": [-14.5, -7.2, -2.3], "spread": [9.4, 7.6, 6.3]}}}, "fastest_reaction_by_r²SCAN+rVV10_at_250_C": {"equation": "Hf(NMe₂)₄ → C₈H₂₃HfN₄* + H*, by C–H scission", "doubts": ["Some of these results are doubtful; see the notes after them."], "sort": "scission of one of its C–H bonds", "lengths_at_its_top_Å": {"C–H, parting": 1.52}, "bader_charge_of_the_gas's_atoms_at_its_end_e": -0.48, "reaction_energy_eV": {"r²SCAN+rVV10": -4.51, "rev-vdW-DF2": -3.7, "optB88-vdW": -3.55, "spread": "0.96 eV (21%)"}, "vibrations": "calculated", "notes_on_the_results": {"doubts": ["On its path the molecule comes near its periodic image, so the values include that contact."]}}, "other_reactions": [{"equation": "Hf(NMe₂)₄ → Hf(NMe₂)₃* + NMe₂*", "doubts": ["Some of these results are doubtful; see the notes after them."], "r²SCAN+rVV10": {"reaction_energy_eV": -3.94}, "notes_on_the_results": {"doubts": ["At 250 °C its product mostly falls back.", "On its path the molecule comes near its periodic image, so the values include that contact."]}}], "notes_on_the_results": {"doubts": ["The bound molecule comes within 2.8 Å of its periodic image, so its energy includes that contact."]}}, "HfO₂": {"cell": "1.19 nm², 105 atoms before the gas, 1×1 k-points and 540 eV", "doubts": ["Some of these results are doubtful; see the notes after them."], "whole_molecule": {"held_by": "1 bond between its Hf and the face's O, 1 bond between its N and the face's Hf and 1 hydrogen bond between its N and the face's H", "shortest_distances_Å": {"its Hf to the face's O": 2.13, "its N to the face's Hf": 2.33, "its N to the face's H": 1.88}, "its_most_stretched_bond": "Hf–N, by 11%", "bader_charge_of_the_bound_molecule_e": 0.07, "binding_energy_eV": {"r²SCAN+rVV10": -2.19, "rev-vdW-DF2": -1.83, "optB88-vdW": -2.14, "HSE06-D3(BJ)": -2.18, "ωB97M-V": -2.24, "spread": "0.41 eV (19%)"}, "vibrations": "calculated", "desorption": {"log10_rate_constant_per_second": {"r²SCAN+rVV10": [-2.5, 2.2, 5.5], "rev-vdW-DF2": [1.7, 5.7, 8.3], "optB88-vdW": [-1.9, 2.7, 5.9], "HSE06-D3(BJ)": [-2.4, 2.3, 5.5], "ωB97M-V": [-3.2, 1.7, 5.0], "spread": [4.9, 4.0, 3.3]}}}, "fastest_reaction_by_r²SCAN+rVV10_at_250_C": {"equation": "O–H* + Hf(NMe₂)₄ → O–Hf(NMe₂)₃* + HNMe₂", "doubts": ["Some of these results are doubtful; see the notes after them."], "sort": "exchange of its NMe₂ with the face's O–H", "lengths_at_its_top_Å": {"O–H, parting": 1.1, "H–N, forming": 1.5, "Hf–O, forming": 2.56}, "desorption_barrier_of_the_by_product_eV": {"r²SCAN+rVV10": 1.08, "rev-vdW-DF2": 0.94, "optB88-vdW": 1.08, "HSE06-D3(BJ)": 0.92, "ωB97M-V": 1.17, "spread": "0.25 eV (23%)"}, "vibrations": "calculated and estimated", "notes_on_the_results": {"doubts": ["Another proposed path, which might be lower, came to nothing in DFT."]}}, "other_reactions": [{"equation": "Hf(NMe₂)₄ → HfC₈H₂₄N₄(H)*, with what it took from the face in brackets", "no_result": "DFT followed it, but its top, its product or its rate was unsound, so its values are left out. As calculated it wasn't clearly faster than those that are given, though it might be."}, {"equation": "Hf(NMe₂)₄ → Hf(NMe₂)₃* + NMe₂*", "no_result": "DFT followed it, but its top, its product or its rate was unsound, so its values are left out. As calculated it wasn't clearly faster than those that are given, though it might be."}], "notes_on_the_results": {"doubts": ["The face has rearranged under the bound molecule, in that 1 of its Hf–O bonds parted. The binding includes that, and no barrier to it was searched for."]}}}, "inhibitor_on_the_clean_surfaces": {"Ru(0001)": {"cell": "1.01 nm², 64 atoms before the gas, 3×3 k-points and 570 eV", "whole_molecule": {"held_by": "1 bond between its C and the face's Ru and 2 bonds between its O and the face's Ru", "shortest_distances_Å": {"its C to the face's Ru": 2.12, "its O to the face's Ru": 2.05}, "its_most_stretched_bond": "C–O, by 13%", "bader_charge_of_the_bound_molecule_e": -0.82, "binding_energy_eV": {"r²SCAN+rVV10": -1.41, "rev-vdW-DF2": -1.08, "optB88-vdW": -1.12, "spread": "0.33 eV (23%)"}, "vibrations": "calculated", "desorption": {"log10_prefactor_per_second_at_250_C": 18.3, "log10_rate_constant_per_second": {"r²SCAN+rVV10": [2.0, 5.2, 7.3], "rev-vdW-DF2": [6.0, 8.3, 9.9], "optB88-vdW": [5.5, 7.9, 9.6], "spread": [4.0, 3.1, 2.6]}}}, "fastest_reaction_by_r²SCAN+rVV10_at_250_C": {"equation": "CF₃COOH → O₂CCF₃* + H*", "doubts": ["Some of these results are doubtful; see the notes after them."], "sort": "scission of its O–H bond", "lengths_at_its_top_Å": {"O–H, parting": 1.38}, "bader_charge_of_the_gas's_atoms_at_its_end_e": -0.95, "reaction_energy_eV": {"r²SCAN+rVV10": -2.29, "rev-vdW-DF2": -1.94, "optB88-vdW": -1.97, "spread": "0.35 eV (15%)"}, "vibrations": "calculated", "log10_prefactor_per_second_at_250_C": 14.3, "notes_on_the_results": {"doubts": ["Its reaction energy is that of a lower form of the product, to which no way was calculated."]}}}, "HfO₂": {"cell": "1.19 nm², 105 atoms before the gas, 1×1 k-points and 570 eV", "whole_molecule": {"held_by": "1 bond between its O and the face's Hf and 1 hydrogen bond between its H and the face's O", "shortest_distances_Å": {"its O to the face's Hf": 2.6, "its H to the face's O": 1.41}, "its_most_stretched_bond": "O–H, by 11%", "bader_charge_of_the_bound_molecule_e": -0.1, "binding_energy_eV": {"r²SCAN+rVV10": -1.22, "rev-vdW-DF2": -1.0, "optB88-vdW": -1.17, "HSE06-D3(BJ)": -1.09, "ωB97M-V": -1.16, "spread": "0.22 eV (18%)"}, "vibrations": "calculated", "desorption": {"log10_prefactor_per_second_at_250_C": 18.2, "log10_rate_constant_per_second": {"r²SCAN+rVV10": [4.2, 6.9, 8.7], "rev-vdW-DF2": [6.9, 9.1, 10.5], "optB88-vdW": [4.8, 7.4, 9.1], "HSE06-D3(BJ)": [5.8, 8.2, 9.8], "ωB97M-V": [4.9, 7.5, 9.2], "spread": [2.7, 2.2, 1.8]}}}, "fastest_reaction_by_r²SCAN+rVV10_at_250_C": {"equation": "OH* + CF₃COOH → O₂CCF₃* + H₂O", "doubts": ["Some of these results are doubtful; see the notes after them."], "sort": "condensation of its O–H with the face's O–H group", "reaction_energy_with_the_by_product_in_the_gas_eV": {"r²SCAN+rVV10": -0.92, "rev-vdW-DF2": -0.78, "optB88-vdW": -0.88, "HSE06-D3(BJ)": -0.88, "ωB97M-V": -0.93, "spread": "0.15 eV (16%)"}, "desorption_barrier_of_the_by_product_eV": {"r²SCAN+rVV10": 0.76, "rev-vdW-DF2": 0.61, "optB88-vdW": 0.7, "HSE06-D3(BJ)": 0.69, "ωB97M-V": 0.7, "spread": "0.15 eV (20%)"}, "vibrations": "calculated and estimated", "notes_on_the_results": {"doubts": ["No barrier was found on the path to its product, so its rate is an upper limit."]}}, "other_reactions": [{"equation": "CF₃COOH → O₂CCF₃* + H*", "r²SCAN+rVV10": {"reaction_energy_eV": -1.82}, "notes_on_the_results": {"doubts": ["No barrier was found.", "At 250 °C its product mostly falls back."]}}]}}, "inhibitor_layers": {"Ru(0001)": {"form": "a layer of C₂O₂F₃ from CF₃COOH, held by O–Ru bonds (CF₃COOH → C₂O₂F₃* + ½ H₂)", "molecules_in_the_cell": 10, "molecules_per_nm2": 6.3, "height_Å": 4.9, "bonds_to_the_face": {"O–Ru": {"for_each_molecule": 2.0, "mean_Å": 2.09}}, "share_of_the_face_hidden_from_above": 0.99, "widest_opening_from_above_Å": 0.3, "widest_opening_with_one_missing_Å": 2.1, "energy_of_adding_the_first_eV": {"r²SCAN+rVV10": -1.59, "rev-vdW-DF2": -1.36, "optB88-vdW": -1.47, "spread": "0.23 eV (14%)"}, "loss_by_heat": {"equation": "C₂F₃O₂* → C₂F₃O* + O*", "doubts": ["An acid's layer on a metal may also decompose by C–F scission, which wasn't searched, and so may go far sooner than this.", "Some of these results are doubtful; see the notes after them."], "reaction_energy_eV": {"r²SCAN+rVV10": 0.89, "rev-vdW-DF2": 0.87, "optB88-vdW": 0.9, "spread": "0.03 eV (3%)"}, "vibrations": "calculated and estimated", "log10_rate_of_crossing_its_top_per_molecule_per_second": {"r²SCAN+rVV10": [-2.6, 0.4, 2.5], "rev-vdW-DF2": [-1.4, 1.4, 3.3], "optB88-vdW": [-2.1, 0.8, 2.8], "spread": [1.2, 1.0, 0.8]}, "notes_on_the_results": {"doubts": ["By r²SCAN+rVV10 at 250 °C its product mostly falls back, so its rate of crossing is an upper limit on its decomposing by this path.", "In C₂F₃O₂* → C₂F₃O* + O* nothing was followed to the gas. Its products lie where the path ended, which may be far above their lowest places. So the molecule may decompose nearly as fast as it crosses that top.", "The layer is crowded, in that its weakest molecule gains 0.7 eV less than a lone one in r²SCAN+rVV10. Any one molecule's loss can relieve that, so a fast loss may only thin the layer."]}}, "loss_by_H₂O": {"equation": "C₂F₃O₂* + H₂O → CF₃COOH + OH*", "doubts": ["Some of these results are doubtful; see the notes after them."], "reaction_energy_with_the_by_product_in_the_gas_eV": {"r²SCAN+rVV10": 0.0, "rev-vdW-DF2": -0.53, "optB88-vdW": -0.33, "spread": "0.53 eV"}, "vibrations": "calculated", "log10_rate_per_molecule_per_second": {"r²SCAN+rVV10": [-1.1, 1.4, 1.8], "rev-vdW-DF2": [-0.5, 0.1, 0.3], "optB88-vdW": [-0.5, 0.2, 0.4], "spread": [0.6, 1.3, 1.5]}, "notes_on_the_results": {"doubts": ["The layer is crowded, in that its weakest molecule gains 0.7 eV less than a lone one in r²SCAN+rVV10. Any one molecule's loss can relieve that, so a fast loss may only thin the layer."]}}}, "HfO₂": {"form": "a layer of C₂O₂F₃ from CF₃COOH, held by O–Hf bonds, in place of some of the face's OH (CF₃COOH + OH* → C₂O₂F₃* + H₂O)", "molecules_in_the_cell": 5, "molecules_per_nm2": 4.2, "height_Å": 2.5, "bonds_to_the_face": {"O–Hf": {"for_each_molecule": 2.4, "mean_Å": 2.32}, "C–Hf": {"for_each_molecule": 0.2, "mean_Å": 2.66}}, "share_of_the_face_hidden_from_above": 0.78, "widest_opening_from_above_Å": 2.4, "widest_opening_with_one_missing_Å": 3.4, "face's_protons_left_in_the_cell": {"O–H": 3}, "energy_of_adding_the_first_eV": {"r²SCAN+rVV10": -0.93, "rev-vdW-DF2": -0.79, "optB88-vdW": -0.88, "HSE06-D3(BJ)": -0.88, "ωB97M-V": -0.93, "spread": "0.14 eV (15%)"}, "loss_by_heat": {"equation": "C₂F₃O₂* + H* → CF₃COOH", "doubts": ["Some of these results are doubtful; see the notes after them."], "reaction_energy_with_the_by_product_in_the_gas_eV": {"r²SCAN+rVV10": 1.73, "rev-vdW-DF2": 1.4, "optB88-vdW": 1.63, "HSE06-D3(BJ)": 1.5, "ωB97M-V": 1.59, "spread": "0.33 eV (19%)"}, "vibrations": "calculated", "log10_rate_per_molecule_per_second": {"r²SCAN+rVV10": [-7.1, -3.3, -0.7], "rev-vdW-DF2": [-4.8, -1.5, 0.8], "optB88-vdW": [-5.0, -1.6, 0.7], "HSE06-D3(BJ)": [-6.3, -2.6, -0.2], "ωB97M-V": [-7.0, -3.2, -0.7], "spread": [2.3, 1.8, 1.5]}, "notes_on_the_results": {"doubts": ["The layer is crowded, in that its weakest molecule gains 0.7 eV less than a lone one in r²SCAN+rVV10. Any one molecule's loss can relieve that, so a fast loss may only thin the layer."]}}, "loss_by_H₂O": {"equation": "C₂F₃O₂* + H₂O → CF₃COOH + OH*", "doubts": ["Some of these results are doubtful; see the notes after them."], "reaction_energy_with_the_by_product_in_the_gas_eV": {"r²SCAN+rVV10": 1.21, "rev-vdW-DF2": 0.92, "optB88-vdW": 1.06, "HSE06-D3(BJ)": 1.04, "ωB97M-V": 1.2, "spread": "0.29 eV (24%)"}, "vibrations": "calculated", "log10_rate_per_molecule_per_second": {"r²SCAN+rVV10": [-9.4, -4.1, -2.0], "rev-vdW-DF2": [-5.5, -3.3, -2.5], "optB88-vdW": [-6.8, -2.8, -1.9], "HSE06-D3(BJ)": [-6.8, -4.1, -3.2], "ωB97M-V": [-9.5, -4.2, -2.3], "spread": [4.0, 1.4, 1.3]}, "notes_on_the_results": {"doubts": ["A stretch of its way has no located saddle, and a higher one may lie there.", "The energy of C₂F₃O₂* + H₂O → CF₃COOH + OH* with its by-product in the gas is that of the settled product, which is taken to form as that leaves. No barrier to its settling was searched for, so the rate is an upper limit.", "The layer is crowded, in that its weakest molecule gains 0.7 eV less than a lone one in r²SCAN+rVV10. Any one molecule's loss can relieve that, so a fast loss may only thin the layer."]}}}}, "precursor_on_a_full_layer": {"Ru(0001)": {"note": "These take the layer as given, though r²SCAN+rVV10 doesn't show it to stay at 250 or 350 °C.", "cell": "1.57 nm², with 170 atoms in the slab and its layer, 2×2 k-points and a cutoff of 570 eV", "doubts": ["Some of these results are doubtful; see the notes after them."], "whole_molecule": {"held_by": "the charge that it has traded with the surface, with no bond or hydrogen bond, going by distances", "shortest_distances_Å": {"its H to an inhibitor's F": 2.43}, "height_of_its_Hf_above_the_undisturbed_layer's_highest_heavy_atom_Å": 3.5, "bader_charge_of_the_bound_molecule_e": 0.44, "binding_energy_eV": {"r²SCAN+rVV10": -0.95, "rev-vdW-DF2": -0.8, "optB88-vdW": -1.18, "spread": "0.38 eV (40%)"}, "vibrations": "estimated", "desorption": {"log10_prefactor_per_second_at_250_C": 19.1, "log10_rate_constant_per_second": {"r²SCAN+rVV10": [9.1, 11.0, 12.3], "rev-vdW-DF2": [10.9, 12.5, "at once"], "optB88-vdW": [6.3, 8.8, 10.4], "spread": [4.6, 3.7, null]}}}, "fastest_reaction_by_r²SCAN+rVV10_at_250_C": {"equation": "Hf(NMe₂)₄ → C₈H₂₃HfN₄* + H*, by C–H scission", "doubts": ["Its way in between the inhibitors wasn't followed all the way from the gas, and may have a higher point.", "Some of these results are doubtful; see the notes after them."], "sort": "scission of one of its C–H bonds", "lengths_at_its_top_Å": {"C–H, parting": 1.58}, "vibrations": "estimated", "log10_prefactor_per_second_at_250_C": 8.3, "notes_on_the_results": {"doubts": ["The search moved inhibitors by up to 2.5 Å across the face, and the energies include that. No barrier to those moves was calculated, so the layer may block more than this shows.", "Other bonds changed too, or an inhibitor was pushed up, and the energies include that."]}}, "notes_on_the_results": {"doubts": ["The bound precursor is partly or wholly an ion, with no bond to the face or the layer. Such ions repel, so this binding holds only for about one to a cell, and doesn't show that they would fill the sites. No hybrid checked that transfer of charge, which semilocal functionals tend to overstate."]}}}, "precursor_on_a_layer_with_one_molecule_missing": {"Ru(0001)": {"note": "These take the layer as given, though r²SCAN+rVV10 doesn't show it to stay at 250 or 350 °C.", "cell": "1.57 nm², with 163 atoms in the slab and its layer, 2×2 k-points and a cutoff of 570 eV", "doubts": ["Some of these results are doubtful; see the notes after them."], "whole_molecule": {"held_by": "the charge that it has traded with the surface, with no bond or hydrogen bond, going by distances", "shortest_distances_Å": {"its H to an inhibitor's F": 2.47}, "height_of_its_Hf_above_the_undisturbed_layer's_highest_heavy_atom_Å": 3.6, "bader_charge_of_the_bound_molecule_e": 0.41, "binding_energy_eV": {"r²SCAN+rVV10": -0.88, "rev-vdW-DF2": -0.76, "optB88-vdW": -1.11, "spread": "0.35 eV (40%)"}, "vibrations": "estimated", "desorption": {"log10_prefactor_per_second_at_250_C": 19.1, "log10_rate_constant_per_second": {"r²SCAN+rVV10": [9.9, 11.7, 12.9], "rev-vdW-DF2": [11.4, 12.9, "at once"], "optB88-vdW": [7.2, 9.5, 11.0], "spread": [4.2, 3.4, null]}}}, "fastest_reaction_by_r²SCAN+rVV10_at_250_C": {"equation": "Hf(NMe₂)₄ → C₈H₂₃HfN₄* + H*, by C–H scission", "doubts": ["Some of these results are doubtful; see the notes after them."], "sort": "scission of one of its C–H bonds", "lengths_at_its_top_Å": {"C–H, parting": 1.63}, "vibrations": "estimated", "log10_prefactor_per_second_at_250_C": 9.4, "notes_on_the_results": {"doubts": ["By r²SCAN+rVV10 at 250 °C its H could return within a second, so its rate holds only if that H is carried off."]}}, "other_reactions": [{"equation": "Hf(NMe₂)₄ → Hf(NMe₂)₃* + NMe₂*", "doubts": ["Some of these results are doubtful; see the notes after them."], "notes_on_the_results": {"doubts": ["The search moved inhibitors by up to 2.4 Å across the face, and the energies include that. No barrier to those moves was calculated, so the layer may block more than this shows."]}}], "notes_on_the_results": {"doubts": ["The bound precursor is partly or wholly an ion, with no bond to the face or the layer. Such ions repel, so this binding holds only for about one to a cell, and doesn't show that they would fill the sites. No hybrid checked that transfer of charge, which semilocal functionals tend to overstate."]}}}, "comparison": {"about": "These are calculated steps on ideal slabs, and no forecast of whether or where a film grows, even where the methods agree. A rule that we built on such steps called 22 of 50 published cases of selective deposition rightly (44%), where always saying “no selectivity” gets 25. What follows comes from the same states as the rates above. The precursor's uptake is how often an empty site gains it for at least a second. Where the bound molecule stays that long, every collision is assumed to count, less any that a calculated saddle before that state turns back. Otherwise it's the collisions times the chance of its likeliest reaction that leaves its central atom there. It has a range where a product can fall back or carry that atom off, or where the whole molecule, if it ignored its neighbours, would fill most sites but leaves within a second, as the further step that uses that state up takes a second or no time. Where r²SCAN+rVV10 has a by-product leave within that second, its calculated exit is the further step, and gives no range. By our own criterion the inhibitor stays where a lone molecule takes the layer's form within 100 s at 100 Pa, and then can't return to the gas within a second. A form that loses an H to a metal, or an acidic one to a bare metallic nitride's N or a metal's adsorbed O (whose hop to the metal is assumed), stays instead unless it's over 0.2 eV uphill in free energy, with that H adsorbed or gone as H₂ at 0.1 Pa, and always where we lack the H's energy. The layer is then taken to be complete, unless heat removes one of its molecules, or takes one over the top of a scission on a metal (other than a β hydrogen's), within a second, which may only thin it, and the precursor then has no rate. Nor has it where a form that wouldn't last crosses such a top, or loses one of two fragments other than H, sooner than it returns to the gas. Otherwise, where no form stays the surface is taken to be clean, though a few molecules may still break there, and where only another form does, whose layer wasn't calculated, the precursor has no rate. A layer is full by our own cut-off on what a further molecule gains, and a missing molecule's site is as it was before the inhibitor came. Further bonds, cross-links and reactions of a molecule's leftover ligands are left out, and only a few sorts of loss were searched. A form that has given off a by-product is assumed not to return, though on a hydroxylated oxide it might, by taking a neighbouring OH's proton.", "the_inhibitor's_fate": {"Ru(0001)": {"note": "These leave out a possible way of decomposing, which wasn't searched.", "r²SCAN+rVV10": ["stays", "thins or decomposes", "thins or decomposes"], "rev-vdW-DF2": ["stays but may not fill its layer", "thins or decomposes", "thins or decomposes"], "optB88-vdW": ["stays", "thins or decomposes", "thins or decomposes"]}, "HfO₂": {"rev-vdW-DF2": ["stays", "stays", "thins or decomposes"], "optB88-vdW": ["stays", "stays", "thins or decomposes"], "ωB97M-V": ["stays", "stays", "stays"]}}, "log10_of_the_precursor's_uptake_on_Ru(0001)_over_that_on_HfO₂": {"without the inhibitor": {"r²SCAN+rVV10": [0.0, 0.0, 0.0], "rev-vdW-DF2": [0.0, 0.0, 0.2], "optB88-vdW": [0.0, 0.0, 0.0], "spread": [0.0, 0.0, 0.2]}}, "at_250_C": {"the inhibitor": "By r²SCAN+rVV10, on Ru(0001) the inhibitor thins or decomposes, and on HfO₂ it stays. On Ru(0001) heat breaks up a better-held molecule of the layer in very roughly 10^0 s (C₂F₃O₂* → C₂F₃O* + O*, +0.9 eV), though its fragments may rejoin. What that leaves can differ from the calculated gap. On Ru(0001) H₂O removes a better-held molecule of the layer in about 10^-1 s (C₂F₃O₂* + H₂O → CF₃COOH + OH*, +0.0 eV), which may only thin it, as it's crowded. What that leaves can differ from the calculated gap. The film's own surface is like HfO₂, so in this model further doses of the inhibitor would fare on the film as they do there.", "without the inhibitor": "By r²SCAN+rVV10, on Ru(0001) the precursor binds by 4.0 eV and stays, and is assumed to be taken up at every collision, which is an upper limit, as any barrier on its way in is left out. On HfO₂ the precursor is taken up by reacting (O–H* + Hf(NMe₂)₄ → O–Hf(NMe₂)₃* + HNMe₂), at about 10^4 s⁻¹. Its calculated uptake is within tenfold on the two by all 3 methods. It's over 1 s⁻¹ on both by all 3 methods."}}, "run_times": {"about": "Measured hours of all the calculations that this pair draws on, most of which other records share. A card is a GPU.", "programs": ["dft", "dft", "PET-MAD-S 1.6.0", "dft-python", "simple-dftd3 1.7"], "r²SCAN+rVV10": {"core_hours": 2494.14}, "rev-vdW-DF2": {"core_hours": 366.58}, "optB88-vdW": {"core_hours": 379.45}, "HSE06-D3(BJ)": {"core_hours": 114.71, "card_hours": 0.17}, "ωB97M-V": {"core_hours": 274.62, "card_hours": 0.39}, "searches, and other runs": {"core_hours": 989.39, "card_hours": 0.4}}}